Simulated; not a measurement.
{"series": "The I2 stacking fault on (0 0 0 1) in hcp Co(1−x)Ni(x)", "what_changes": "the composition", "about": "These values are gathered from the members' own records, and the series may have further members that aren't given here. A pair of members is compared in the methods that have both. The methods disagree on it if two put it in opposite orders, each by more than any stated margin, and it's otherwise too close to tell if one is within that margin. Signs are counted likewise. A percentage is null where the mean size is within the margin. Agreement between methods doesn't show that they're right.", "quantities": [{"quantity": "the fault's energy, in mJ/m²", "methods_and_checks": ["The changes from the pure host missed their check against six measured alloys, of Cu, Ag, Ni and Ge. All fell, as measured, but five fell too far, and the median error was 91% (19 mJ/m²). In Cu that can take the energy below zero, where the measured ones stay positive. The one semiconductor was GeSi, whose measured change is within its own error. Real alloys needn't be random."], "members": [{"member": "x = 0"}, {"member": "x = 0.083"}, {"member": "x = 0.25"}]}]}